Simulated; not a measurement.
{"formula": "Cd2TcBr8", "space_group": "C2/m", "property": "magnetic ground state among collinear orders", "method": {"name": "r²SCAN+rVV10", "program": "dft", "known_error": "On insulators without a U in our tests, it told rightly whether a magnet has a net moment or is an antiferromagnet in 124 of 135, missed measured ordered moments by 0.4 μB on average, and gave an order to 9 of 22 that really have none. Its competing phases and elements may have used any of our builds. Put on one zero, their energies agreed within 0.13 meV per atom in nine of ten, but about one magnetic run in fifty ended in another state."}, "notes": ["The moments are spins alone, and a site's is that within a sphere whose radius is about 0.4 of its atom's shortest bond. That holds only a third to three quarters of a 4d or 5d ion's spin.", "A label such as Br3 counts that element's sites, in the structure's order.", "Without a U, the gap in r²SCAN+rVV10 of a compound with moments on an open d shell can be several times too narrow."], "caution": "Some of these results are doubtful; see the notes after them.", "values": {"magnetic_order": "antiferromagnetic", "kind_of_order_is_decided_in_this_method": true, "net_moment_μB_per_formula_unit": 0.0, "site_moments_μB": {"Tc": [2.17, -2.17], "Br3": [0.03, -0.03]}, "list_of_orders_from_another_structure_or_filling": [{"order": "spins opposed in all of the Tc–Tc pairs at 6.63 Å, none at 7.38 Å and all at 7.66 Å", "energy_meV_per_magnetic_atom": -13.1}, {"order": "the ground state's order (spins opposed in all of the Tc–Tc pairs at 6.63 Å, all at 7.38 Å and half at 7.66 Å)", "energy_meV_per_magnetic_atom": -12.9}, {"order": "spins opposed in all of the Tc–Tc pairs at 6.63 Å, none at 7.38 Å and none at 7.66 Å", "energy_meV_per_magnetic_atom": -9.4}, {"order": "spins opposed in none of the Tc–Tc pairs at 6.63 Å, none at 7.38 Å and all at 7.66 Å", "energy_meV_per_magnetic_atom": -3.8}, {"order": "parallel spins", "energy_meV_per_magnetic_atom": 0}]}, "structure": {"cell": {"a": 12.444, "b": 7.929, "c": 6.628, "beta": 89.79}, "sites": [["Cd", "4h", 0, 0.2758, 0.5], ["Tc", "2a", 0, 0, 0], ["Br", "4i", 0.12, 0, 0.6892], ["Br", "4i", 0.3616, 0, 0.353], ["Br", "8j", 0.1176, 0.2248, 0.1508]], "relaxed_in": "r²SCAN+rVV10", "starting_structure": "a calculated one from the Alexandria database"}, "ground_state": {"method": "r²SCAN+rVV10", "program": "dft", "energy_above_hull_meV_per_atom": 22}, "notes_on_the_results": {"notes": ["By their coarse meshes of k-points, the list's energies can be several meV off.", "The runs in the list of orders had another structure, spin state or filling of the orbitals than the ground state, so their energies don't measure the coupling of its spins.", "Spins are opposed in all of the Tc–Tc pairs at 6.63 Å and in half at 7.38 Å. The spins form alternating (111) layers, 4.7 Å apart. With its spins parallel, the net moment is 3.00 μB per formula unit, which counts the spin outside the spheres too.", "This is the lowest state found from 17 collinear starts. The list's distances and energies, per Tc, are from rougher runs with fewer k-points, on one structure from earlier in the search, far from the final one. With the two compared states relaxed and with the full k-points, this state lies 9.6 meV per Tc below parallel spins. The order that is lowest in the list has no final run to set against this one, so the pattern of the opposed spins is in doubt. The list leaves out further states, from −3.4 up.", "Parallel spins gain 840 meV per Tc by a distortion that changes the crystal's symmetry, to which an opposed order led, and the comparison allows for that."]}}